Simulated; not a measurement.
{"formula": "KCoCrF6", "space_group": "P-1", "property": "orbital make-up of the electronic states", "method": {"name": "r²SCAN+U (U = 2.3 eV on Co and 1 eV on Cr), with Löwdin's projections of the states", "program": "our DFT code", "known_error": "In our tests on eleven compounds of Cr to Ni, VASP's U, which acts on other orbitals than our DFT code's, gave the d states 1 to 9 points more of the valence edge, in one made the lowest empty state another band's, and moved the d states' centre up by up to 0.4 eV and the anion's p down by up to 0.6 in the five where those were compared, while another choice of orbitals often changes a share by 10 to 60% of itself."}, "notes": ["Our DFT code projects the states on free atoms' orbitals, made orthogonal by Löwdin's method, and our own script averages over energy, so counts and shares are approximate.", "A shell's centre is the mean energy of the middle 80% of its filled states, over all its element's atoms, and its marks are the means around their 10% and 90% points. Its count includes its share of the bonds, so a formally empty shell has one too.", "What a shell has below the lowest energy that is counted, as in the 2s bands of N, O and F, is left out, so its count can be short.", "Energies are from the valence-band top, and states are counted down to −12 eV, or −17 for K 3p. A shell may have gaps between its marks, so its centre is a mean and needn't be a level. Weight in a distant band can pull a mark far out, and the centre too.", "The U lowers the filled states of the shell that it acts on and raises the empty ones, so these figures depend on its size.", "The shares of the highest filled and the lowest empty state are means over any states that are degenerate with them. Those within 0.3 eV can differ, since a flatter band nearby can outweigh that state.", "The rest of the states lies in shells that aren't named, such as most elements' outer s, or in no orbital, as between the atoms. Most metals' empty p shells aren't projected on, so their neighbours' counts and shares take in part of that weight.", "The remaining notes are on the crystal's structure and ground state.", "The crystal's structure is within 0.1 Å of space group C2/m.", "In our tests on five chlorides and bromides, the gap in r²SCAN with a U was up to 1.5 eV too narrow. We have tested no fluoride, whose gap may be several eV too narrow.", "r²SCAN+U can choose the wrong magnetic order, or give one to a crystal that really has none.", "With a U, an order of the d orbitals can distort a crystal far more than it really does."], "caution": "The crystal's structure or ground state is in some doubt; see the notes after the results.", "structure": {"cell": {"a": 7.246, "b": 7.272, "c": 7.272, "alpha": 60.24, "beta": 60.87, "gamma": 60.93}, "sites": [["K", "2i", 0.3488, 0.3305, 0.3335], ["Co", "1a", 0, 0, 0], ["Co", "1d", 0.5, 0, 0], ["Cr", "1b", 0, 0, 0.5], ["Cr", "1c", 0, 0.5, 0], ["F", "2i", 0.0503, 0.096, 0.6664], ["F", "2i", 0.0539, 0.6654, 0.0942], ["F", "2i", 0.0731, 0.6921, 0.692], ["F", "2i", 0.3082, 0.3304, 0.9456], ["F", "2i", 0.3087, 0.9472, 0.3317], ["F", "2i", 0.3264, 0.9229, 0.9188]], "relaxed_in": "r²SCAN+U (U = 2.3 eV on Co and 1 eV on Cr)", "starting_structure": "a calculated one from the Alexandria database"}, "values": {"filled_shells": {"K 3p": {"electrons_per_atom": 6.0, "centre_eV": -12.63, "lower_mark_eV": -12.7, "upper_mark_eV": -12.6}, "Co 3d": {"electrons_per_atom": 7.1, "centre_eV": -2.17, "lower_mark_eV": -5.5, "upper_mark_eV": -0.1}, "Cr 3d": {"electrons_per_atom": 3.8, "centre_eV": -2.75, "lower_mark_eV": -6.0, "upper_mark_eV": -0.7}, "F 2p": {"electrons_per_atom": 5.7, "centre_eV": -4.31, "lower_mark_eV": -6.0, "upper_mark_eV": -2.6}}, "shares_within_0.3_eV_of_the_valence_band_top_percent": {"Co 3d": 84, "F 2p": 13, "Cr 3d": 2, "the rest": 1}, "shares_within_0.3_eV_of_the_conduction_band_bottom_percent": {"Cr 3d": 78, "F 2p": 12, "Co 3d": 1, "the rest": 8}, "shares_of_the_highest_filled_state_percent": {"Co 3d": 79, "F 2p": 17, "Cr 3d": 2, "the rest": 1}, "shares_of_the_lowest_empty_state_percent": {"Cr 3d": 80, "F 2p": 10, "Co 3d": 1, "the rest": 9}}, "ground_state": {"method": "r²SCAN+U", "program": "our DFT code", "energy_above_hull_meV_per_atom": 24, "magnetic_order": "ferrimagnetic", "kind_of_order_is_decided_in_this_method": false}, "notes_on_the_results": {"notes": ["The highest energy at which K 3p holds most of the states is −12.56 eV, and the next band begins 5.55 eV above that.", "The remaining notes are on the crystal's structure and ground state.", "The crystal's relaxation moved far from the starting structure.", "The crystal's relaxation began in space group Imma with 18 atoms in the primitive cell, and didn't keep that symmetry.", "The magnetic order is undecided, since the lowest states are too close to rank with confidence. Its opposed Co and Cr moments are equal, as in an antiferromagnet, and it counts as ferrimagnetic only because no symmetry relates their sites.", "In rougher runs, whose k-points may differ, another magnetic order lies only 0.5 meV per Co or Cr atom above the one that is given, and has a gap in r²SCAN+U that is about 0.4 eV narrower.", "The electrons with a U may settle in several states, and this is the lowest that a search found in this cell."]}, "run_times": {"this_property": ["Our DFT code, r²SCAN+U single point with density of states (18 atoms, 5×5×5 k-mesh, 10×10×10 k-mesh for the density of states, spin-polarised): 4.2 min on 16 vCPUs (Intel Xeon)."]}}